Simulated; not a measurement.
{"formula": "CaTe", "space_group": "Fm-3m", "property": "the elastic constants, and the bulk, shear and Young's moduli", "method": {"name": "small strains, starting from the crystal as relaxed in LDA", "program": "our DFT code", "run_in": "LDA", "as_run": ["Our DFT code strained the relaxed crystal, in LDA."], "in_general": "The cell is strained slightly along each independent direction, its atoms are relaxed, and the elastic constants are read from the stresses, in the ground state's own method and magnetic order. The moduli are Hill's means for a dense polycrystal at 0 K. They say how a perfect crystal gives at first, and nothing of when it yields or breaks. Our DFT code, VASP or ABINIT gives the forces and stresses, and our own scripts fit the constants to them. Outside our DFT code they also relax the atoms, and they correct VASP's stress for its cutoff."}, "notes": ["Our DFT code strained the relaxed crystal, in LDA."], "values": {"bulk_modulus_in_GPa": 44, "shear_modulus_in_GPa": 28, "Young's_modulus_in_GPa": 69}, "structure": {"cell": {"a": 6.213}, "sites": [["Ca", "4a", 0, 0, 0], ["Te", "4b", 0.5, 0.5, 0.5]], "relaxed_in": "LDA", "starting_structure": "a measured one from the Crystallography Open Database"}, "notes_on_the_results": {"notes": ["Elastic constants in GPa (atoms relaxed under strains of about 1%): C₁₁ = 104, C₁₂ = 14.3, C₄₄ = 19.9.", "A polycrystal, by Hill's mean: bulk modulus 44.3 GPa, shear modulus 27.8 GPa, Young's modulus 68.9 GPa, Poisson's ratio 0.24."]}, "run_times": {"this_calculation": ["Our DFT code, LDA relaxation in a fixed cell for the elastic constants, 2 runs (2 atoms, 7×7×7 k-mesh, 1 step): 2 s each on 4 vCPUs (AMD EPYC)."]}}